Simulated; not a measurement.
{"formula": "Ru2ZnAl3", "space_group": "P4/mmm", "property": "electric field gradients and quadrupole couplings", "method": {"name": "r²SCAN", "program": "dft", "known_error": "In our tests on 74 crystals, 83 quadrupole couplings of various elements lay typically 10% from the measured ones, and within 25% four times in five, though small ones can be far off."}, "notes": ["The gradients are for atoms at rest. Vzz is the tensor's principal value of largest size. A coupling is the size of eQVzz/h, for the isotope's tabulated quadrupole moment Q (Stone, IAEA, INDC(NDS)-0833, 2021). A site's number counts its element's sites in the structure's order."], "caution": "Some of these results are doubtful; see the notes after them.", "structure": {"cell": {"a": 3.101, "c": 8.515}, "sites": [["Ru", "2g", 0, 0, 0.3243], ["Zn", "1a", 0, 0, 0], ["Al", "1d", 0.5, 0.5, 0.5], ["Al", "2h", 0.5, 0.5, 0.1791]], "relaxed_in": "r²SCAN", "starting_structure": "a calculated one from the Alexandria database"}, "values": {"sites": {"Ru": {"Vzz_1e21_V_per_m2": 0.44, "asymmetry": 0.0, "isotope": "101Ru", "quadrupole_coupling_size_MHz": 4.85, "highest_NQR_line_MHz": 1.45}, "Zn": {"Vzz_1e21_V_per_m2": -6.63, "asymmetry": 0.0, "isotope": "67Zn", "quadrupole_coupling_size_MHz": 19.6, "highest_NQR_line_MHz": 5.87}, "Al1": {"Vzz_1e21_V_per_m2": -0.49, "asymmetry": 0.0, "Vzz_axis": "along c (towards a neighbouring Al)", "isotope": "27Al", "quadrupole_coupling_size_MHz": 1.74, "highest_NQR_line_MHz": 0.522}, "Al2": {"Vzz_1e21_V_per_m2": 0.32, "asymmetry": 0.0, "Vzz_axis": "along c (towards a neighbouring Al)", "isotope": "27Al", "quadrupole_coupling_size_MHz": 1.15, "highest_NQR_line_MHz": 0.344}}}, "ground_state": {"method": "r²SCAN", "program": "dft", "energy_above_hull_meV_per_atom": 64, "magnetic_order": "none"}, "notes_on_the_results": {"notes": ["By Löwdin's projections, Al1's p orbital along the axis of Vzz holds 0.71 electrons, and the two across it 0.71 each on average; Al2's p orbital along the axis of Vzz holds 0.85 electrons, and the two across it 0.80 each on average. These counts move charge from anions to cations, so they compare only between sites with like neighbours, and to about 0.03 electron. In our tests an imbalance of under 0.2 electron followed the gradient poorly.", "At Ru and Zn, a coarser mesh of k-points may change the gradient by up to a quarter, or by 0.04 × 10²¹ V/m² where it is small."]}, "run_times": {"this_property": ["r²SCAN single point with electric field gradients (6 atoms, 4,732 k-points): 8 s on 16 vCPUs (AMD EPYC).", "r²SCAN single point with electric field gradients (6 atoms, 2,250 k-points): 17 s on 4 vCPUs (AMD EPYC).", "r²SCAN single point (6 atoms, 968 k-points): 11 s on 4 vCPUs (AMD EPYC).", "Together these used 4.0 vCPU-minutes."]}}